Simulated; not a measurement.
{"guest": "As", "face": "Nb(110)", "about": "As in place of Nb, from the face inwards. That bears on whether it gathers at the face of a growing film of Nb, or is buried in it.", "method": "Plane-wave PAW DFT in VASP 6.6.1, with its usual datasets at 450 eV. rev-vdW-DF2 made the structures, from the proposals of the learned potential PET-MAD. RPBE, BEEF-vdW and r²SCAN+rVV10 are single points on those, with all lengths scaled to each one's own lattice. The face is an ideal one, in a small cell with no other defect, and energies are electronic unless they say otherwise. The slab is Nb48, 11.6 Å thick with its lowest 16 atoms held, in a cell of 0.61 nm² by 25.1 Å. Its k-mesh is 3×3 for structures and 4×4 shifted for energies, which are extrapolated from a Gaussian smearing of 0.2 eV, and have a dipole correction. The slab's runs have no spin, and each state was tested for a magnet from one start in rev-vdW-DF2. Against rev-vdW-DF2's, lengths are +1.2% in RPBE, +0.8% in BEEF-vdW, +0.1% in r²SCAN+rVV10. The guest is counted from AsH3 less 3/2 H2, in the gas, and the atom that it replaces from solid Nb.", "search": "One Nb atom was replaced in each of 3 of its planes. At each site, PET-MAD relaxed 32 starts up to 1.5 Å off the site, and DFT the lowest one or two that stayed within 2.4 Å of it and left the other atoms on theirs. Any structure in which whole planes of the film had slid was set aside, even if lower, since these values are for the unfaulted film. The guest may be lower between the atoms, on top of the face, or where a neighbour has filled the site, none of which is sought here, and nor is any barrier.", "known_errors": ["Our check against measurements, mostly quoted ones, had only lone atoms in pure metals, with no halogen and only two on a lattice site. It added the interstitials' zero-point energies. For the deepest H's energy against the enthalpy of solution in the bulk, in 14 cases (H), rev-vdW-DF2 was off by a mean 0.11 eV (24% of their mean size), and by 21% in the changes between them, which met our mark. The first figure is 42% in RPBE, 52% in BEEF-vdW and 23% in r²SCAN+rVV10. For the face's state against the deepest, beside the enthalpy of segregation, in 15 cases (C, S, Si and H), rev-vdW-DF2 was off by a mean 0.29 eV (23% of their mean size), and by 56% in the changes between them, which missed our mark. The first figure is 25% in RPBE, 25% in BEEF-vdW and 30% in r²SCAN+rVV10. Those on a lattice site were off by 0.70 eV (50%) and 0.75 eV (79%), against measurements that we had marked beforehand as weak.", "In random samples, the differences between a case's states and tops moved by a mean 0.01 eV (1% of their mean size) and at most 0.10 eV, in 174 cases, with two more k-points each way in rev-vdW-DF2. Lone atoms' formation energies then moved by a mean 0.01 eV (1% of their mean size) and at most 0.14 eV, in 171 cases. The Bader charges' grid wasn't tested.", "Our DFT code, a second code with its own datasets, differed on the energies between states and tops by a mean 0.02 eV (1% of their mean size) and at most 0.14 eV, in 122 cases, and in r²SCAN+rVV10 by a mean 0.02 eV (1% of their mean size) and at most 0.15 eV, in 122 cases. It didn't repeat the formation energies.", "On lattice sites, a larger slab moved those differences in rev-vdW-DF2 by a mean 0.11 eV (13% of their mean size) and at most 0.53 eV, in 18 cases, and the formation energies by a mean 0.09 eV (5% of their mean size) and at most 0.59 eV, in 20 cases.", "Between the atoms, a larger slab moved those differences in rev-vdW-DF2 by a mean 0.08 eV (4% of their mean size) and at most 0.37 eV, in 9 cases, and the formation energies by a mean 0.05 eV (4% of their mean size) and at most 0.20 eV, in 9 cases.", "With three times the starts, on the same potential, 1 of 119 states and 1 of 15 tops were new or over 0.05 eV lower."], "sites": [{"site_under_the_outermost_atoms_Å": 0.0, "the_guest_lies": "in the site", "formation_energy_eV": {"rev-vdW-DF2": -2.73, "RPBE": -2.21, "BEEF-vdW": -2.57, "r²SCAN+rVV10": -2.84, "range": "0.63 eV, 24% of their mean size", "signs": "agree"}, "energy_over_that_at_4.6_Å_eV": {"rev-vdW-DF2": -0.81, "RPBE": -0.9, "BEEF-vdW": -0.9, "r²SCAN+rVV10": -0.87, "range": "0.09 eV, 10% of their mean size", "signs": "agree"}, "in_rev-vdW-DF2": {"move_off_the_site_Å": 0.03, "height_over_the_clean_face's_outermost_atoms_Å": -0.03, "nearest_neighbours_Å": {"Nb": [2.78, 2.78, 2.94, 2.94, 2.94, 2.94, 3.19, 3.19, 3.21, 3.21]}, "bader_charge_e": -1.04, "largest_move_of_a_film_atom_Å": 0.1, "it_and_its_neighbours_Å": "As 0.00 0.00 -0.03; Nb -1.35 0.96 -2.26; Nb 1.35 -0.96 -2.26; Nb -2.76 -0.99 -0.04; Nb 0.02 2.94 -0.04; Nb -0.01 -2.94 -0.04; Nb 2.76 0.99 -0.04; Nb -1.34 -1.90 -2.22; Nb 1.34 1.90 -2.22; Nb -2.62 1.85 0.02; Nb 2.62 -1.86 0.02"}}, {"site_under_the_outermost_atoms_Å": 2.2, "the_guest_lies": "in the site", "formation_energy_eV": {"rev-vdW-DF2": -1.39, "RPBE": -0.8, "BEEF-vdW": -1.16, "r²SCAN+rVV10": -1.43, "range": "0.63 eV, 53% of their mean size", "signs": "agree"}, "energy_over_that_at_4.6_Å_eV": {"rev-vdW-DF2": 0.54, "RPBE": 0.51, "BEEF-vdW": 0.52, "r²SCAN+rVV10": 0.54, "range": "0.03 eV, 6% of their mean size", "signs": "agree"}, "in_rev-vdW-DF2": {"move_off_the_site_Å": 0.17, "height_over_the_clean_face's_outermost_atoms_Å": -2.41, "nearest_neighbours_Å": {"Nb": [2.77, 2.77, 2.84, 2.84, 2.85, 2.86, 2.86, 2.86, 3.12, 3.12, 3.24, 3.24, 3.37, 3.37]}, "bader_charge_e": -1.03, "largest_move_of_a_film_atom_Å": 0.08, "it_and_its_neighbours_Å": "As 0.00 0.00 -2.41; Nb 1.36 -0.97 -4.62; Nb -1.36 0.96 -4.62; Nb -1.33 0.94 -0.08; Nb 1.33 -0.94 -0.08; Nb 0.00 2.85 -2.23; Nb 2.69 0.95 -2.23; Nb -2.69 -0.95 -2.23; Nb 0.00 -2.85 -2.23; Nb 1.32 1.87 -4.54; Nb -1.32 -1.87 -4.54; Nb -2.64 1.87 -2.27; Nb 2.64 -1.87 -2.27; Nb 1.35 1.91 0.01; Nb -1.35 -1.91 0.01"}}, {"site_under_the_outermost_atoms_Å": 4.6, "the_guest_lies": "in the site", "formation_energy_eV": {"rev-vdW-DF2": -1.92, "RPBE": -1.31, "BEEF-vdW": -1.68, "r²SCAN+rVV10": -1.97, "range": "0.66 eV, 38% of their mean size", "signs": "agree"}, "in_rev-vdW-DF2": {"move_off_the_site_Å": 0.01, "height_over_the_clean_face's_outermost_atoms_Å": -4.58, "nearest_neighbours_Å": {"Nb": [2.85, 2.85, 2.85, 2.85, 2.85, 2.85, 2.85, 2.85, 3.24, 3.24, 3.25, 3.25, 3.28, 3.28]}, "bader_charge_e": -1.06, "largest_move_of_a_film_atom_Å": 0.06, "it_and_its_neighbours_Å": "As 0.00 0.00 -4.58; Nb -1.34 0.95 -2.26; Nb -0.01 2.85 -4.60; Nb 2.69 0.94 -4.60; Nb 0.01 -2.85 -4.60; Nb -2.69 -0.94 -4.60; Nb 1.35 -0.95 -2.26; Nb 1.34 -0.94 -6.92; Nb -1.34 0.95 -6.92; Nb 2.64 -1.87 -4.60; Nb -2.64 1.87 -4.60; Nb 1.33 1.88 -2.30; Nb -1.33 -1.89 -2.30; Nb -1.34 -1.89 -6.90; Nb 1.34 1.90 -6.90"}}], "run_times": ["rev-vdW-DF2 single points on a crystal at several volumes in VASP (1 atoms): 382 s on 16 vCPUs (AMD EPYC).", "RPBE single points on a crystal at several volumes in VASP (1 atoms): 25 s on 16 vCPUs (Intel Xeon).", "BEEF-vdW single points on a crystal at several volumes in VASP (1 atoms): 380 s on 16 vCPUs (AMD EPYC).", "r²SCAN+rVV10 single points on a crystal at several volumes in VASP (1 atoms): 96 s on 16 vCPUs (AMD EPYC).", "a search with the learned potential PET-MAD, 4 runs (48 atoms): 31 to 98 s each on 16 vCPUs (AMD EPYC, Intel Xeon).", "rev-vdW-DF2 relaxation of a slab in VASP, with the learned potential PET-MAD choosing the steps, 5 runs (48 atoms): 1,000 to 2,055 s each on 16 vCPUs (AMD EPYC).", "rev-vdW-DF2 single point on a slab in VASP, with Bader's charges by critic2, 4 runs (48 atoms): 610 to 1,199 s each on 16 vCPUs (AMD EPYC).", "RPBE, BEEF-vdW and r²SCAN+rVV10 single points on a slab in VASP, 4 runs (48 atoms): 3,858 to 4,685 s each on 16 vCPUs (AMD EPYC).", "rev-vdW-DF2 test for spin in VASP, 4 runs (48 atoms): 1,740 to 2,064 s each on 16 vCPUs (AMD EPYC).", "rev-vdW-DF2 relaxation of a molecule, and its single points in four functionals, in VASP, 2 runs (2 to 4 atoms): 132 to 254 s each on 16 vCPUs (AMD EPYC)."]}